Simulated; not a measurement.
{"formula": "Co2MnGa", "space_group": "P4/mmm", "property": "magnetic moments under pressure", "method": {"name": "r²SCAN, from cells of slightly less and more volume with the shape and atoms relaxed, at 0 K", "program": "dft", "known_error": "In our tests of r²SCAN on three strongly magnetic metals, the net moment's fall with pressure was within 12% of the measured one in two of them, but three times too small in YFe₂, and in 29 crystals whose d ln m/d ln V was 1 or more, another meta-GGA found no magnetic order in half, and typically differed by a factor of two in the rest."}, "notes": ["The remaining notes are on the crystal's structure and ground state.", "The search of magnetic orders also led to another form, with space group P4/mmm and 12.21 Å³ per atom, which is 33 meV per atom lower.", "r²SCAN puts the magnetic metals Cr, Fe and Co too low in energy beside many of their compounds, so one that has been made can seem unstable, most of all where that element is among its competing phases.", "A non-collinear magnetic order, of which none was calculated, may be lower.", "r²SCAN can give a metal moments that are too large, or that the real one lacks, and can choose the wrong order."], "caution": "The crystal's structure or ground state is in some doubt; see the notes after the results.", "values": {"log_moment_slope_with_log_volume": 1.17, "hydrostatic_bulk_modulus_GPa": 181}, "structure": {"cell": {"a": 3.989, "c": 2.892}, "sites": [["Co", "2e", 0, 0.5, 0.5], ["Mn", "1a", 0, 0, 0], ["Ga", "1c", 0.5, 0.5, 0]], "relaxed_in": "r²SCAN", "starting_structure": "a calculated one from the Open Quantum Materials Database"}, "ground_state": {"method": "r²SCAN", "program": "dft", "energy_above_hull_meV_per_atom": 45, "magnetic_order": "ferromagnetic"}, "notes_on_the_results": {"notes": ["With 2% less and more volume (steps of 0.02 in ln V), and the shape and atoms relaxed, in the same magnetic order, the pressure changes by +3.88 and −3.37 GPa, which is a bulk modulus of 181 GPa. Each 1% of volume changes a by 0.32% and c by 0.36%.", "The integral of the spin density's size, which is 1.34 μB per atom, changes by −2.02% when squeezed and by +2.66% when stretched, so d ln m/d ln V is 1.17. The net moment changes by −0.091 and +0.132 μB per formula unit.", "The remaining notes are on the crystal's structure and ground state.", "Another structure of this formula, one from the Materials Project in space group Fm-3m, lies 44 meV per atom below the crystal."]}, "run_times": {"this_property": ["r²SCAN relaxation in a fixed cell, 7 runs (4 atoms, 4,536 k-points, spin-polarised, 1 step): 12 to 15 s each on 16 vCPUs (AMD EPYC), summing to 96 s."]}}